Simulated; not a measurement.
{"defect": "a vacancy of O", "place": "3.6 Å from the electrode's outer plane at interface 1, in the amorphous HfO₂", "stack": "amorphous HfO₂ between TiN(111) electrodes with 5.2 more O per nm²", "series": ["A vacancy of O, in a stack of amorphous HfO₂ between TiN(111) electrodes with 5.2 more O per nm², by its depth"], "model": "The clean cell has 276 atoms and an area of 116 Å², with sides of 10.8 and 10.8 Å. It repeats the electrode and the oxide with no vacuum, so it's a shorted capacitor with two interfaces, whose outer planes of metal are 18.9 Å apart. The electrode is 7 atomic planes of rock-salt TiN(111), ending in Ti. It has r²SCAN's lattice. The oxide has 6 O atoms beyond its formula for each interface. So thin a glass lies partly in layers along the electrodes. The Ti-ended electrode has taken more than the further oxygen, and has left three or four neutral O vacancies through the film, so this oxide is reduced, and most of its inner sites lie near one. The learned potential PET-MAD melted the oxide and cooled it over 19 ps to its bulk's density, with springs that kept the electrode whole and the layers from mixing. r²SCAN took one such stack, tried 56 local disturbances on it (none of the last round lowered it by over 0.06 eV), and relaxed its atoms and period. It is one model, and a real interface has many structures. A barrier comes from a straight line through the oxide's inner potentials, extended towards the metal, though in a glass they can bend. ", "method": "Plane-wave PAW DFT, with waves that fade out about a cutoff of 510 eV and end at 561, a shifted 2×2×1 k-mesh and 0.2 eV of Gaussian smearing, extrapolated to none. The meta-GGA r²SCAN and the screened hybrid HSE06 each relaxed all the atoms, and the meta-GGA LAK is a single point on r²SCAN's structures. Each functional's last run had a search for lower electronic states, and a free spin unless a note says otherwise. A hybrid gives the oxide the widest gap of these, and is the least suited to the metal. The learned potential PET-MAD relaxed 11 starts at this site. r²SCAN relaxed 2 of the resulting forms and the unrelaxed site, and then the lowest with its ions moved as for a higher and a lower charge. HSE06 began from r²SCAN's lowest, from any near rival of another charge, from the unrelaxed site, and with those moves if a level lay near the Fermi level. Before r²SCAN's lowest form was chosen, another learned potential relaxed 64 distortions of the best so far, and r²SCAN relaxed 1 of the new forms that it gave. The lattice is the clean stack's. Every formation energy includes r²SCAN's step to a 4×4×1 mesh, which is −0.01 eV. The oxide's band edges are its bulk's in the same functional, lined up by the potential at its inner atoms. A glass's lie in the tails of its bands. The cell is neutral, so any charge on the defect comes from the electrodes, whose Fermi level sets it. Every value is for this cell's 8.6 × 10¹³ defects per cm², with no correction to a lone defect. Inside the oxide that density favours smaller charges, lowers a positive defect's levels and raises a negative one's. No value has vibrations or temperature.", "known_errors": "Against 10 measured barriers for electrons, in stacks with stoichiometric interfaces, HSE06 was 1.34 eV off on average (42% of their size), mostly too low. That failed our check, as it did no better between like cases than predicting no change. Against 8 measured barriers for electrons, in stacks with oxidised interfaces, HSE06 was 0.80 eV off on average (25% of their size), mostly too low. That failed our check, as it did no better between like cases than predicting no change. A defect's shift of the barrier had the measured sign in 9 of 9 cases in HSE06, as a median over sites, though 7 of those medians were under 0.1 eV. No formation energy or size of a shift was checked. Where this model's barriers differ from a real gate's, a defect inside the oxide can take another charge there, and its energy differs by about its charge times that. In r²SCAN, doubling the cell's area (at one k-point) lowered the formation energies of charged defects inside the oxide by 0.07 to 0.21 eV in HfO₂ (four cases, averaging 3.5% of their mean size) and by 0.4 to 0.5 eV in SiO₂ (three, 23%). It moved two in amorphous Al₂O₃ by −0.1 and +0.7 eV, the second of which had rebuilt the small cell's glass, and two at an interface by up to 0.06 eV. A harder search, from other random starts, agreed within 0.02 eV in 22 of 23 sampled cases, and lowered one O vacancy in a glass by 1.4 eV (23%). Both used only PET-MAD. Further starts from another learned potential lowered 5 of 50 cases by over 0.1 eV, by a median of 0.4 eV (19%) and up to 4.8, and the method says whether this case had those. No search annealed, so a lower form can still be missed, above all in a glass.", "notes": ["In HSE06 and r²SCAN the bonding also changed over 5 Å from the defect (Ti100–O265 and Hf108–O220), which is particular to this model, and the bands' shifts include that dipole.", "The clean oxide has filled states of its own in its gap, 0.7 and 1.3 eV under the Fermi level in r²SCAN.", "With a free spin HSE06 makes a false magnet of this electrode (0.12 μB on its average atom), which its values here include.", "In HSE06 the spins of far atoms differ from the clean stack's, which adds noise to that energy."], "conventions": "A formation energy exchanges atoms with O₂ molecules. Edges and peaks count from the Fermi level, and the near atoms' places from the defect, with z rising through the oxide from interface 1 to 2. The barrier runs from the Fermi level to the oxide's conduction edge, and HSE06's is for its own relaxed stack. The bands' shift fades towards a far electrode because the two are shorted. The barrier's shift follows that of the bands back to the nearer interface, and a positive one raises the electrode's effective work function. A peak is one in the density of Kohn–Sham states on the oxide's atoms near the defect, between −5 and +2.8 eV, and isn't a charge transition level. An orbital of both spins that lay wholly on those atoms would count as two states. The energy of moving this site's O atom elsewhere is the vacancy's formation energy plus that of the O in its new place, in a separate cell with r²SCAN's structure, so the two don't interact. A negative scavenging energy means that the electrode's interior would take it. An O that is added at the interface often takes another's site and pushes that one along it or into the oxide, so its energy depends on this model's structure.", "the_site_in_the_clean_stack_in_r²SCAN": [{"atom": "O227", "bonds_angstrom": ["Hf 2.08", "Hf 2.12", "Hf 2.16", "Hf 2.24"], "bader_charge": -1.41}], "formation_energy_eV": {"HSE06": 5.75, "LAK": 5.9, "r²SCAN": 6.05}, "scavenging_energies_eV": {"between the electrode's inner atoms": {"HSE06": 6.74, "LAK": 7.29, "r²SCAN": 7.15}, "in a vacancy of N that the electrode already has": {"HSE06": 1.34, "LAK": 1.11, "r²SCAN": 1.16}}, "electron_barrier_of_the_clean_interface_eV": {"HSE06": 0.7, "LAK": 0.39, "r²SCAN": 0.41}, "agreement_of_the_functionals": {"formation_energy": "the same sign in all, with a spread of 0.30 eV, or 5% of its mean size", "shift_of_the_barrier": "the same sign in all, with a spread of 0.02 eV"}, "relaxed_structure": {"HSE06": {"bonds_angstrom": {"Hf212": {"O155": 1.96, "O166": 2.01, "O270": 2.18, "O200": 2.23, "O186": 2.25}, "Hf178": {"O157": 2.02, "O190": 2.08, "O148": 2.13, "O200": 2.67}, "Hf230": {"O162": 2.06, "O205": 2.07, "O232": 2.14, "O180": 2.21, "O190": 2.23, "O158": 2.69}, "Hf106": {"O157": 2.06, "O232": 2.12, "O229": 2.12, "O186": 2.13, "O261": 2.2, "O119": 2.34}}, "distances_across_the_vacancy_angstrom": {"Hf178–Hf230": {"now": 3.11, "clean": 3.16}, "Hf178–Hf106": {"now": 3.05, "clean": 3.21}, "Hf230–Hf106": {"now": 3.33, "clean": 3.45}, "Hf212–Hf106": {"now": 3.23, "clean": 3.45}, "Hf212–Hf178": {"now": 3.17, "clean": 3.65}, "Hf212–Hf230": {"now": 3.85, "clean": 3.85}}, "new_bonds_between_host_atoms_angstrom": {"O158–Hf230": 2.69, "Hf171–O270": 2.18, "O200–Hf212": 2.23}, "broken_bonds_angstrom": {"Ti100–O265": 2.73, "Ti105–O270": 2.92, "Hf108–O220": 3.21, "Hf171–O235": 3.55, "Hf212–O217": 2.92}, "largest_move_of_a_host_atom_angstrom": {"within 5 Å": 0.77, "beyond": 0.67}, "near_atoms_angstrom": {"Hf212": [-0.91, 1.4, -0.71], "Hf106": [-0.97, -1.11, 1.32], "Hf178": [1.41, 0.79, 1.36], "Hf230": [1.63, -1.49, -0.73], "O270": [-1.53, -0.41, -1.74], "O186": [-2.35, 0.39, 0.69], "O232": [-0.05, -2.55, 0.07], "O157": [0.0, 0.14, 2.64], "O205": [1.64, -0.16, -2.32], "O200": [0.5, 2.94, 0.06], "O190": [2.99, -0.12, 0.37], "O155": [-0.4, 2.06, -2.49], "O261": [-2.61, -2.2, 0.35], "O166": [-2.11, 2.77, 0.14], "Hf171": [-3.55, -0.45, -0.9], "O180": [0.88, -2.79, -2.36], "O229": [-0.33, -2.62, 2.67], "O162": [2.51, -3.17, 0.08], "O148": [2.19, 2.25, 2.7], "O119": [-2.57, -1.29, 3.02], "O158": [3.76, -2.28, -2.16]}}, "r²SCAN": {"bonds_angstrom": {"Hf212": {"O155": 1.97, "O166": 2.01, "O270": 2.19, "O186": 2.24, "O200": 2.24}, "Hf178": {"O157": 2.03, "O190": 2.09, "O148": 2.13, "O200": 2.65}, "Hf230": {"O162": 2.07, "O205": 2.07, "O232": 2.14, "O180": 2.21, "O190": 2.23, "O158": 2.69}, "Hf106": {"O157": 2.06, "O232": 2.11, "O186": 2.13, "O229": 2.13, "O261": 2.2, "O119": 2.33}}, "distances_across_the_vacancy_angstrom": {"Hf178–Hf230": {"now": 3.1, "clean": 3.17}, "Hf178–Hf106": {"now": 3.05, "clean": 3.22}, "Hf212–Hf106": {"now": 3.21, "clean": 3.43}, "Hf230–Hf106": {"now": 3.33, "clean": 3.44}, "Hf212–Hf178": {"now": 3.14, "clean": 3.62}, "Hf212–Hf230": {"now": 3.83, "clean": 3.88}}, "new_bonds_between_host_atoms_angstrom": {"Hf171–O270": 2.21}, "broken_bonds_angstrom": {"Ti105–O270": 2.87, "Hf108–O220": 3.19, "Hf212–O217": 2.93}, "largest_move_of_a_host_atom_angstrom": {"within 5 Å": 0.72, "beyond": 0.64}}}, "other_minima_without_the_electronic_search": {"HSE06": [{"eV_higher": 0.12}, {"eV_higher": 0.22, "spin_in_the_oxide_muB": 0.9}], "r²SCAN": [{"eV_higher": 0.1}]}, "electrons": {"HSE06": {"oxide_edges_nearest_the_defect_in_the_clean_stack_eV": {"valence": -4.82, "conduction": 0.73}, "those_edges_as_the_layer_of_defects_shifts_them_eV": {"valence": -4.81, "conduction": 0.75}, "peaks_that_it_adds_in_that_gap": [{"eV": -2.74, "state": "filled", "states_on_the_near_atoms": 1.7, "mostly_on": ["Hf178", "Hf212", "Hf106", "Hf230"]}, {"eV": -1.28, "state": "filled", "states_on_the_near_atoms": 1.6, "mostly_on": ["Hf178", "Hf230", "Hf106"]}], "bader_electrons_gained_by_the_electrode": 0.11, "bader_charges": {"Hf212": 2.23, "Hf178": 1.3, "Hf230": 2.29, "Hf106": 2.31}, "their_changes_from_the_clean_stack": {"Hf212": -0.45, "Hf178": -0.63, "Hf230": -0.34, "Hf106": -0.34}, "spin_on_the_near_atoms_muB": 0.02, "shift_of_the_oxide's_bands_eV_by_distance_from_that_interface": {"4 Å": 0.03, "7 Å": -0.04, "10 Å": -0.03, "13 Å": -0.06, "15 Å": -0.02}}, "LAK": {"oxide_edges_nearest_the_defect_in_the_clean_stack_eV": {"valence": -4.16, "conduction": 0.42}, "those_edges_as_the_layer_of_defects_shifts_them_eV": {"valence": -4.14, "conduction": 0.44}, "peaks_that_it_adds_in_that_gap": [{"eV": -2.55, "state": "filled", "states_on_the_near_atoms": 1.7, "mostly_on": ["Hf178", "Hf212", "Hf106", "Hf230"]}, {"eV": -1.06, "state": "filled", "states_on_the_near_atoms": 1.0, "mostly_on": ["Hf178", "Hf230", "Hf106"]}], "bader_electrons_gained_by_the_electrode": 0.1, "bader_charges": {"Hf212": 2.18, "Hf178": 1.28, "Hf230": 2.27, "Hf106": 2.35}, "their_changes_from_the_clean_stack": {"Hf212": -0.5, "Hf178": -0.62, "Hf230": -0.36, "Hf106": -0.32}, "spin_on_the_near_atoms_muB": 0.0, "shift_of_the_oxide's_bands_eV_by_distance_from_that_interface": {"4 Å": 0.03, "7 Å": -0.04, "10 Å": -0.04, "13 Å": -0.06, "15 Å": -0.03}}, "r²SCAN": {"oxide_edges_nearest_the_defect_in_the_clean_stack_eV": {"valence": -4.01, "conduction": 0.43}, "those_edges_as_the_layer_of_defects_shifts_them_eV": {"valence": -3.99, "conduction": 0.45}, "peaks_that_it_adds_in_that_gap": [{"eV": -2.32, "state": "filled", "states_on_the_near_atoms": 1.7, "mostly_on": ["Hf178", "Hf212", "Hf106", "Hf230"]}, {"eV": -1.02, "state": "filled", "states_on_the_near_atoms": 1.3, "mostly_on": ["Hf178", "Hf230", "Hf106"]}, {"eV": 0.38, "state": "empty", "states_on_the_near_atoms": 1.7, "mostly_on": ["Hf178", "Hf212", "Hf230", "Hf106"]}], "bader_electrons_gained_by_the_electrode": 0.11, "bader_charges": {"Hf212": 2.16, "Hf178": 1.33, "Hf230": 2.23, "Hf106": 2.26}, "their_changes_from_the_clean_stack": {"Hf212": -0.46, "Hf178": -0.58, "Hf230": -0.35, "Hf106": -0.35}, "spin_on_the_near_atoms_muB": 0.0, "shift_of_the_oxide's_bands_eV_by_distance_from_that_interface": {"4 Å": 0.03, "7 Å": -0.04, "10 Å": -0.04, "13 Å": -0.06, "15 Å": -0.03}}}, "run_times": ["search of the defect's forms with the learned potential PET-MAD, 5 runs (275 to 277 atoms): 89 to 573 s each on 16 vCPUs (AMD EPYC, Intel Xeon).", "relaxation with r²SCAN, 14 runs (275 to 277 atoms): 134 to 883 s each on 16 vCPUs (AMD EPYC).", "single point with r²SCAN, 10 runs (275 to 277 atoms): 274 to 1,131 s each on 32 vCPUs (AMD EPYC).", "relaxation with r²SCAN, 6 runs (275 atoms): 659 to 1,245 s each on 32 vCPUs (AMD EPYC, AMD EPYC 9755, Intel Xeon).", "relaxations with a learned potential, and not DFT, 5 runs (275 to 277 atoms): 6 to 14 s each on one shared H100.", "single point with r²SCAN, 3 runs (275 atoms): 19 to 46 s each on one H100.", "relaxation with r²SCAN (276 atoms): 21 s on one H100.", "single point with HSE06, 5 runs (275 to 277 atoms): 85 to 1,919 s each on one H200.", "relaxation with HSE06, 7 runs (275 to 276 atoms): 199 to 395 s each on one H100.", "single point with HSE06, 5 runs (275 to 277 atoms): 86 to 579 s each on one H100.", "single point with LAK, 5 runs (275 to 277 atoms): 699 to 1,586 s each on 32 vCPUs (AMD EPYC).", "single point with LAK, 2 runs (275 atoms): 52 to 56 s each on one H100.", "survey of an interstitial's places with the learned potential PET-MAD, 2 runs (277 atoms): 173 to 209 s each on 16 vCPUs (AMD EPYC, Intel Xeon).", "single point with PBEsol, 5 runs (275 to 277 atoms): 412 to 1,252 s each on 32 vCPUs (AMD EPYC)."]}